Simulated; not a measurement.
{"formula": "Pr3OsO7", "space_group": "Cmcm", "property": "surface energy and band edges", "of": {"face": "(0 0 1)", "terminations": ["Pr2O3, with 2 O at 1.61 Å beneath it as cut", "2 O, with PrOs at 0.29 Å beneath it as cut"]}, "method": {"name": "r²SCAN on a slab", "program": "our DFT code", "known_error": "Magnets with a gap are untested, and on ten faces of other crystals ionisation energies were on average 0.8 eV too low in r²SCAN and 0.4 eV off in HSE06, and up to 1.7 and 1.1 too low."}, "notes": ["The slab was started in the crystal's magnetic order, and no other was tried at the face.", "The band edges are the crystal's own, and leave out the face's states in the gap, which either side may hold.", "The moments are sizes, for each element's outermost atoms, however deep those lie. Each is within a sphere whose radius is about 0.4 of its atom's shortest bond, so a change in that bond at the face changes the value by that alone.", "The cut breaks 14.4 Pr–O (2.40 to 2.52 Å) and 2.4 Os–O (1.98 Å) bonds per nm², for the two new faces together.", "The slab's two sides differ, so its energy and stress are their means, and any pair of numbers is in the order of the terminations.", "The slab's atoms weren't shaken in DFT, so any distortion that orders the orbitals at the face may have been missed. In our tests with a U on six faces whose ions have a choice of orbitals, shaking lowered two surface energies, by 12 and 23%.", "The band edges leave out the 4f levels of Pr, which may really lie in the gap and set the ionisation energy or the affinity.", "The slab is bare and stoichiometric. A learned potential (PET-OMat) chose its cut and starting positions, from which r²SCAN relaxed it, with its middle held. A reconstruction may have been missed.", "The remaining notes are on the crystal's structure and ground state.", "Pr is calculated as trivalent, with its 4f electrons held in the core, so their moment and levels are left out. Its PAW file is pslibrary's, regenerated with an added f projector that was set by agreement with VASP.", "Pr's filled 4f level can really lie above the anions' bands, and narrow the gap greatly.", "With spin–orbit coupling a gap in r²SCAN is usually too narrow, so it needn't be nearer the real one than the gap without.", "The ground state's values with spin–orbit coupling are our DFT code's without it, plus the changes that VASP finds in r²SCAN, since our DFT code can't add it with our PAW files that hold 4f electrons in the core.", "The magnetic orders were compared without spin–orbit coupling, which is strong on Os, and can change which is lowest.", "r²SCAN can choose the wrong magnetic order, or give one to a crystal that really has none."], "caution": "Some of these results are doubtful; see the notes after them.", "values": {"mean_surface_energy_J_per_m2": 1.25, "ionisation_energy_eV": [3.52, 5.02], "electron_affinity_eV": [2.28, 3.78], "filled_surface_states_above_valence_top_eV": 0.51, "mean_tensile_surface_stress_averaged_over_directions_N_per_m": 0.1, "outer_atoms_move_out_from_slab_middle_A": [{"Pr": -0.18, "O": -0.03}, {"O": -0.1}], "moment_within_spheres_of_topmost_atoms_μB": [{"Os": 1.3}, {"Os": 0.33}], "their_moment_within_spheres_in_the_crystal_μB": [{"Os": 1.33}, {"Os": 1.33}]}, "structure": {"cell": {"a": 11.078, "b": 7.501, "c": 7.592}, "sites": [["Pr", "4a", 0, 0, 0], ["Pr", "8g", 0.2229, 0.3078, 0.25], ["Os", "4b", 0, 0.5, 0], ["O", "4c", 0, 0.4271, 0.25], ["O", "8g", 0.1313, 0.0282, 0.25], ["O", "16h", 0.124, 0.3157, 0.5381]], "relaxed_in": "r²SCAN", "starting_structure": "a calculated one from the Materials Project", "slab": {"atoms": 132, "thickness_A": 22.8, "surface_cell": {"a": 6.69, "b": 12.54, "gamma": 82.1}}}, "ground_state": {"method": "r²SCAN", "program": "our DFT code", "energy_above_hull_meV_per_atom": 0, "magnetic_order_without_4f_moments": "antiferromagnetic"}, "notes_on_the_results": {"notes": ["Relaxing moves O atoms by up to 1.4 Å, so the values are of a face that has rearranged, and may no longer end as it was cut.", "A calculation of the band edges in HSE06 failed.", "The values leave out spin–orbit coupling, which takes the crystal's gap from 1.24 to 0.91 eV, and can move both band edges.", "The remaining notes are on the crystal's structure and ground state.", "The ground state's band edges weren't searched for again with spin–orbit coupling, so its gap with that may be too wide.", "Without a U, the gap in r²SCAN of a compound with moments on an open d shell can be several times too narrow."]}, "run_times": {"this_property": ["The learned potential PET-OMat, first guess at the structure, which DFT may not use (44 atoms): 11 s on 4 vCPUs (AMD EPYC).", "The learned potential PET-OMat, screening and relaxations of candidate slabs, 4 runs: from 2.5 min (at most 96 atoms, 1 face) to 14 min (at most 200 atoms, 8 faces) on 16 vCPUs (AMD EPYC), summing to 28 min.", "Our DFT code, r²SCAN single point, 22 runs (spin-polarised): from 21 s (44 atoms, 18 k-points) to 14 min (264 atoms, 4 k-points, cell with vacuum) on 16 vCPUs, summing to 96 min.", "Our DFT code, r²SCAN single point (132 atoms, 45 k-points, spin-polarised, cell with vacuum): 14 min on 32 vCPUs (AMD EPYC).", "Our DFT code, r²SCAN relaxation in a fixed cell, 6 runs (spin-polarised, cell with vacuum): from 1.7 min (44 atoms, 9 k-points, 7 steps) to 34 min (176 atoms, 4 k-points, 18 steps) on 16 vCPUs (AMD EPYC), summing to 65 min.", "Our DFT code, r²SCAN relaxation in a fixed cell, 2 runs (264 atoms, 4 k-points, spin-polarised, cell with vacuum, 10 steps): 13 to 14 min each on 32 vCPUs (AMD EPYC).", "Our DFT code, r²SCAN single point with band energies, 5 runs (spin-polarised): from 20 s (44 atoms, 12 k-points, bands at 1 k-point) to 33 min (264 atoms, 4 k-points, bands at 14 k-points, cell with vacuum) on 16 vCPUs (AMD EPYC), summing to 80 min.", "Our DFT code, HSE06 single point with band energies (44 atoms, 12 k-points, bands at 5 k-points, spin-polarised): 12 min on 32 vCPUs (AMD EPYC).", "Our DFT code, HSE06 single point, out of memory, 2 runs (176 atoms, 4 k-points, spin-polarised, cell with vacuum): 41 s to 2.5 min each on 16 vCPUs (AMD EPYC).", "Our DFT code, HSE06 single point, unfinished (88 atoms, 6 k-points, spin-polarised, cell with vacuum): 5.0 h on 32 vCPUs (AMD EPYC).", "Our DFT code, HSE06 single point (44 atoms, 9 k-points, spin-polarised, cell with vacuum): 63 min on 16 vCPUs (AMD EPYC).", "Together these used 278 vCPU-hours.", "These runs were for 4 cuts of its faces together."]}}